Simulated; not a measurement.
{"formula": "Sr3AuSn3Bi2", "space_group": "P-62m", "property": "plasma frequency and Fermi velocity", "method": {"name": "r²SCAN+rVV10", "program": "The DFT code and BoltzTraP2 26.3.1", "known_error": "In our tests on 28 metals, its plasma frequencies missed the measured ones by 13% in the median and were mostly too high, most of all in the magnets Fe and FeSn, at 1.7 and 2.6 times the measured."}, "notes": ["BoltzTraP2 interpolated the bands from 1092 irreducible k-points. The sums over the Fermi surface are at 300 K, without spin–orbit coupling. The plasma frequency is Drude's, unscreened. All electrons are taken to have one mean free path λ, which isn't calculated. Correlations that make electrons heavier are left out."], "structure": {"cell": {"a": 8.346, "c": 4.55}, "sites": [["Sr", "3f", 0.3912, 0, 0], ["Au", "1a", 0, 0, 0], ["Sn", "3g", 0.7739, 0, 0.5], ["Bi", "2d", "1/3", "2/3", 0.5]], "relaxed_in": "r²SCAN+rVV10", "starting_structure": "a calculated one from the Alexandria database"}, "values": {"plasma_frequency_eV": 4.16, "rms_fermi_velocity_1e5_m_per_s": 6.22, "resistivity_times_mean_free_path_1e-16_ohm_m2": 19.2, "lowest_plasma_frequency_eV": 3.62, "highest_plasma_frequency_eV": 4.41, "resistivity_times_mean_free_path_along_best_axis_1e-16_ohm_m2": 17.0, "resistivity_times_mean_free_path_along_worst_axis_1e-16_ohm_m2": 25.7}, "ground_state": {"method": "r²SCAN+rVV10", "program": "dft", "energy_above_hull_meV_per_atom": 51, "magnetic_order": "none"}, "notes_on_the_results": {"notes": ["The plasma frequency is 4.41 eV in the ab plane and 3.62 along c, with a root mean square of 4.16. On their own k-mesh, these sums have 0.52 states per eV and atom at the Fermi level.", "The resistivity times λ is 17.0 × 10⁻¹⁶ Ω m² in the ab plane and 25.7 along c, with a harmonic mean of 19.2."]}, "run_times": {"this_property": ["r²SCAN+rVV10 single point with band energies, 9 runs (9 atoms, 225 k-points): from 10 s (bands at 42 k-points) to 42 s (bands at 1,092 k-points) on 16 vCPUs (AMD EPYC), summing to 3.6 min.", "BoltzTraP2, band interpolation and Boltzmann transport, 5 runs (9 atoms, 5 bands): from 6 s (42 irreducible k-points) to 18 s (1,092 irreducible k-points) on 4 vCPUs (AMD EPYC), summing to 46 s.", "Together these used 61 vCPU-minutes."]}}